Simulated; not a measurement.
{"material": "amorphous SiO₂/largely crystalline HfO₂ with an oxide layer of Sr, at 10.9×10¹⁴ cations/cm²", "family": "thinner and thicker dipole layers between amorphous silica and largely crystalline hafnia", "design": {"dopant": "Sr", "codopant": null, "share": 50, "cations": 12}, "added_cations_1e14_per_cm2": {"Sr": 10.88}, "method": "Learned potentials made this structure. NEP89 quenched the two films, and PET-MAD relaxed them, and then, with every mass set to 25 u, melted the middle of the stack at 5000 K, held it at 3200 K for 4.5 ps, cooled it to 1400 K in 9 ps and then to 100 K, and relaxed it. r²SCAN at 500 eV (PAW, Γ point, dipole correction) then relaxed it for up to 12 steps, towards 0.12 eV/Å. Atoms tagged 0 stayed where the potentials put them, and those tagged 2 moved as one body. The undoped stacks' and crystalline oxides' values were calculated beforehand in the DFT code, with the same PAW files. A threshold shift is the vacuum step of a blank, which is the same stack with a layer of HfO₂, less this stack's. The blank's layer has as many cations as this one. What HSE06 adds to the blank is taken from a blank with eight. No cell was tested for whether bonds still join the silica to the hafnia.", "check_against_measurements": "At this dose the method failed its check. With La, Al and Y, mean shifts from the blank were 0.37 V off, where predicting no shift gives 0.29, though the three came out in the measured order. From the stack with no layer, which wasn't the check's zero, they were 0.20 V off. The measured values were interpolated or scaled from other doses, and the other elements and quantities are unchecked at this one. Measured with Sr alone, in other stacks: the most negative of five caps of unknown dose (Kirsch et al., Applied Physics Letters, 2008), whose shifts were 0.25 to 0.6 V in size (Sivasubramani et al., VLSI Symposium 2007).", "limits": "There is no silicon channel, gate metal or fixed charge, and the layer was put at the interface by hand. The potentials have no explicit long-range electrostatics. PET-MAD's energies favour large dipoles more than r²SCAN's do, so it probably exaggerates differences between layers. The slab's free faces can set its gap. The melt's height is fixed by an assumed volume for each oxide, which the added thickness mostly repeats.", "note": "This is one small glass. Its step scatters from glass to glass by 0.6 to 1.2 V, depending on the layer, so only the mean of many is a prediction. A state's shares are as the DFT code divides it among the atoms, and another division would give other shares.", "zero_of_the_shifts": "The blank only adds HfO₂ to HfO₂, which should shift nothing, yet its vacuum step lies 0.41 ± 0.05 V from that of the stack with no layer, for an unknown cause. So the zero of these shifts is unsure by about that much, and those from the blank were mostly more negative than the measured ones.", "threshold_shift_of_all_cells_V": {"mean": -1.608, "standard_error": 0.092, "cells": 128, "mean_from_the_stack_with_no_layer": -1.198}, "r2SCAN": {"vacuum_step_hafnia_less_silica_eV": -0.471, "slab_gap_eV": 3.899, "highest_filled_state_shares": {"O": 0.91, "Si": 0.0, "Hf": 0.01, "Sr": 0.08}, "lowest_empty_state_shares": {"O": 0.58, "Si": 0.05, "Hf": 0.03, "Sr": 0.34}, "threshold_shift_V": -1.307, "largest_force_left_eV_per_angstrom": 0.291, "dopants": {"Sr": {"effective_coordination_number": 5.07, "oxygen_bond_angstrom": 2.496, "share_of_its_oxygens_on_Si": 0.45, "share_of_its_oxygens_on_Hf": 0.55}}, "Si_O_Si_bridges": 42, "oxygens_on_one_Si": 12, "O_O_bonds": 0}, "structure_from_the_learned_potentials": {"cell_angstrom": [10.5, 10.5, 30.0], "elements": "O O O Si O O Si Si O O O O O O Si O O Si Si O O O Si O O Si Si Si Si O O O Si Si O O O O O O O O O Si O Si O O O O O O Si Si Si O Si O Si O Si O O Si O Si Si O O O O O O O Hf O O O Hf O O O Hf O O O O Hf Hf Hf O Hf Hf Hf O Hf Hf O Hf O Hf Hf O O O Hf Hf O O O O O Hf O O O Hf O O O Hf Hf O Hf O Hf Hf O O O O O O O O O Hf O O O O O O O Sr O O O O O O Sr Sr O Sr O O Sr Sr Sr Sr O O Sr Sr O Sr Sr", "tags": "001010111011001110000110000011110101011110001100110011000111111100001100212122211211121222112121112111212212211112122212222121111112221122221212111111111111111111111111", "positions_angstrom": [[1.993, 1.491, 8.717], [4.124, 2.274, 7.32], [2.202, 0.176, 11.998], [9.264, 4.665, 5.796], [8.591, 8.886, 9.881], [5.684, 2.677, 5.288], [4.683, 10.044, 9.413], [3.781, 4.282, 10.914], [8.708, 3.252, 9.589], [8.797, 4.752, 7.35], [8.397, 9.582, 14.445], [0.998, 5.69, 9.432], [2.145, 7.383, 7.78], [10.11, 0.345, 8.472], [6.572, 5.503, 10.416], [8.348, 0.84, 10.241], [3.441, 3.71, 9.467], [0.971, 0.713, 7.709], [4.201, 2.12, 5.714], [4.209, 0.537, 5.352], [8.827, 8.846, 5.805], [5.482, 1.034, 12.65], [8.694, 10.289, 9.06], [0.707, 1.694, 6.427], [6.186, 9.282, 5.785], [2.077, 8.446, 6.547], [9.853, 7.606, 6.115], [4.667, 9.713, 6.173], [5.125, 1.812, 11.322], [4.103, 9.085, 12.915], [6.853, 3.278, 15.227], [6.7, 4.764, 8.956], [0.854, 7.152, 8.745], [0.28, 1.944, 15.559], [7.365, 2.613, 7.419], [5.002, 5.323, 10.967], [4.688, 10.034, 7.761], [3.538, 9.148, 10.18], [0.174, 6.247, 11.842], [0.606, 8.175, 9.995], [6.383, 2.594, 10.663], [10.065, 7.369, 7.741], [2.804, 2.816, 5.141], [7.881, 3.848, 8.337], [4.473, 1.042, 10.031], [7.978, 2.363, 10.74], [1.689, 9.894, 7.152], [1.978, 3.761, 7.418], [0.421, 3.708, 11.269], [6.624, 7.083, 10.039], [3.549, 8.567, 5.872], [7.71, 10.076, 7.808], [3.026, 9.327, 11.746], [0.996, 5.109, 10.954], [2.926, 2.761, 8.287], [8.186, 3.61, 5.122], [1.425, 3.113, 6.033], [6.101, 9.579, 10.032], [8.47, 8.384, 13.371], [7.339, 8.486, 12.187], [7.16, 8.486, 10.566], [8.529, 2.398, 12.238], [4.036, 2.969, 11.842], [0.474, 7.829, 11.576], [9.304, 6.249, 5.379], [7.235, 2.443, 5.797], [7.643, 9.903, 6.198], [7.726, 0.898, 5.506], [7.575, 5.105, 11.548], [2.565, 5.17, 11.561], [0.268, 4.088, 5.462], [0.856, 7.983, 5.564], [8.371, 4.805, 24.825], [7.234, 8.097, 20.566], [1.827, 3.052, 24.449], [7.223, 5.187, 20.45], [8.369, 1.306, 24.821], [0.355, 10.054, 23.064], [9.742, 8.303, 23.35], [1.959, 9.564, 18.607], [4.168, 3.06, 18.955], [0.353, 3.055, 23.062], [2.814, 9.947, 20.512], [8.976, 3.098, 18.81], [6.513, 2.822, 20.272], [3.078, 10.06, 22.866], [4.264, 8.402, 21.077], [1.828, 10.053, 24.451], [1.828, 6.552, 24.445], [7.078, 6.553, 24.453], [1.94, 4.658, 20.428], [8.42, 3.182, 20.724], [4.494, 8.305, 23.347], [8.522, 9.942, 20.737], [3.122, 8.305, 24.817], [5.539, 1.379, 19.309], [5.67, 8.546, 19.461], [6.898, 10.405, 19.602], [7.074, 3.053, 24.45], [9.651, 8.308, 21.284], [8.62, 6.581, 20.761], [8.145, 3.245, 16.982], [0.679, 1.304, 24.877], [4.636, 6.537, 19.265], [3.122, 4.803, 24.816], [9.741, 1.303, 23.35], [5.224, 3.503, 16.299], [5.93, 8.307, 24.878], [5.604, 3.052, 23.059], [6.375, 1.789, 17.486], [9.19, 1.342, 21.205], [1.918, 6.681, 18.637], [2.989, 2.976, 20.773], [3.08, 6.555, 22.861], [9.508, 6.649, 19.006], [5.606, 6.555, 23.063], [4.489, 1.303, 23.35], [0.681, 4.806, 24.875], [4.356, 10.188, 19.067], [8.329, 10.054, 22.866], [7.077, 10.054, 24.45], [9.74, 4.804, 23.35], [8.372, 8.303, 24.823], [5.577, 4.682, 19.575], [0.681, 8.301, 24.876], [2.86, 6.526, 20.512], [0.43, 8.28, 18.812], [3.754, 2.305, 15.797], [1.73, 8.207, 20.745], [1.972, 1.374, 20.185], [6.466, 4.521, 17.698], [8.328, 6.554, 22.867], [0.356, 6.553, 23.056], [5.93, 4.803, 24.874], [4.371, 1.331, 21.183], [9.623, 4.769, 21.222], [4.493, 4.803, 23.345], [5.928, 1.303, 24.876], [3.075, 3.049, 22.862], [3.12, 1.305, 24.825], [4.353, 4.726, 21.215], [8.326, 3.057, 22.866], [9.223, 4.702, 16.367], [5.608, 10.054, 23.057], [8.157, 6.774, 16.72], [4.366, 5.141, 15.642], [1.126, 0.54, 15.48], [2.289, 6.915, 15.048], [0.94, 2.897, 16.731], [8.603, 6.992, 14.143], [1.992, 8.055, 12.106], [2.392, 1.189, 17.638], [8.995, 4.659, 13.3], [0.41, 2.724, 14.129], [3.708, 7.146, 16.997], [6.257, 8.244, 17.605], [10.097, 8.332, 16.987], [7.428, 1.239, 13.99], [3.949, 6.759, 13.321], [0.299, 1.515, 11.823], [0.638, 8.64, 14.935], [9.624, 9.853, 19.137], [9.952, 8.677, 12.513], [8.224, 10.13, 17.214], [3.438, 0.84, 13.961], [9.172, 1.686, 15.989], [2.037, 4.444, 15.139], [0.375, 4.666, 18.554]]}, "structure_after_r2SCAN": {"cell_angstrom": [10.5, 10.5, 30.0], "elements": "O O O Si O O Si Si O O O O O O Si O O Si Si O O O Si O O Si Si Si Si O O O Si Si O O O O O O O O O Si O Si O O O O O O Si Si Si O Si O Si O Si O O Si O Si Si O O O O O O O Hf O O O Hf O O O Hf O O O O Hf Hf Hf O Hf Hf Hf O Hf Hf O Hf O Hf Hf O O O Hf Hf O O O O O Hf O O O Hf O O O Hf Hf O Hf O Hf Hf O O O O O O O O O Hf O O O O O O O Sr O O O O O O Sr Sr O Sr O O Sr Sr Sr Sr O O Sr Sr O Sr Sr", "tags": "001010111011001110000110000011110101011110001100110011000111111100001100212122211211121222112121112111212212211112122212222121111112221122221212111111111111111111111111", "positions_angstrom": [[1.993, 1.491, 8.717], [4.124, 2.274, 7.32], [2.27, 0.037, 11.955], [9.264, 4.665, 5.796], [8.636, 8.866, 9.857], [5.684, 2.677, 5.288], [4.745, 10.052, 9.386], [3.787, 4.268, 10.903], [8.763, 3.272, 9.56], [8.797, 4.752, 7.35], [8.687, 9.625, 14.408], [1.003, 5.684, 9.421], [2.145, 7.383, 7.78], [10.11, 0.345, 8.472], [6.54, 5.532, 10.417], [8.363, 0.822, 10.214], [3.46, 3.698, 9.455], [0.971, 0.713, 7.709], [4.201, 2.12, 5.714], [4.209, 0.537, 5.352], [8.827, 8.846, 5.805], [5.752, 0.991, 12.396], [8.711, 10.278, 9.048], [0.707, 1.694, 6.427], [6.186, 9.282, 5.785], [2.077, 8.446, 6.547], [9.853, 7.606, 6.115], [4.667, 9.713, 6.173], [5.293, 1.834, 11.161], [4.29, 9.083, 12.754], [7.69, 3.334, 15.003], [6.755, 4.839, 8.957], [0.854, 7.152, 8.745], [1.297, 1.881, 15.352], [7.365, 2.613, 7.419], [4.941, 5.383, 10.876], [4.688, 10.034, 7.761], [3.611, 9.119, 10.082], [0.225, 6.259, 11.811], [0.644, 8.199, 9.961], [6.502, 2.662, 10.501], [10.065, 7.369, 7.741], [2.804, 2.816, 5.141], [7.881, 3.848, 8.337], [4.532, 1.074, 9.932], [8.08, 2.346, 10.72], [1.689, 9.894, 7.152], [1.978, 3.761, 7.418], [0.3, 3.72, 11.25], [6.604, 7.138, 10.16], [3.549, 8.567, 5.872], [7.71, 10.076, 7.808], [3.148, 9.244, 11.658], [0.988, 5.074, 10.938], [2.926, 2.761, 8.287], [8.186, 3.61, 5.122], [1.425, 3.113, 6.033], [6.164, 9.617, 10.034], [8.72, 8.42, 13.359], [7.481, 8.566, 12.222], [7.225, 8.544, 10.6], [8.607, 2.344, 12.222], [4.213, 2.961, 11.776], [0.606, 7.816, 11.533], [9.304, 6.249, 5.379], [7.235, 2.443, 5.797], [7.643, 9.903, 6.198], [7.726, 0.898, 5.506], [7.389, 5.165, 11.682], [2.529, 5.025, 11.576], [0.268, 4.088, 5.462], [0.856, 7.983, 5.564], [9.626, 4.642, 24.422], [8.495, 7.927, 20.104], [3.081, 2.889, 24.046], [8.443, 5.036, 20.126], [9.623, 1.143, 24.417], [1.61, 9.89, 22.66], [10.996, 8.139, 22.947], [3.219, 9.283, 18.167], [5.396, 2.914, 18.473], [1.608, 2.891, 22.658], [4.035, 9.752, 20.158], [10.082, 3.072, 18.381], [7.704, 2.674, 19.891], [4.333, 9.897, 22.462], [5.502, 8.264, 20.724], [3.082, 9.89, 24.048], [3.082, 6.389, 24.041], [8.333, 6.39, 24.049], [3.172, 4.47, 20.109], [9.619, 3.026, 20.319], [5.748, 8.142, 22.944], [9.773, 9.78, 20.325], [4.376, 8.142, 24.414], [6.77, 1.208, 18.92], [6.862, 8.406, 19.104], [8.128, 10.248, 19.215], [8.329, 2.889, 24.046], [10.895, 8.145, 20.875], [9.863, 6.422, 20.374], [9.158, 3.23, 16.575], [1.933, 1.141, 24.474], [5.818, 6.393, 18.963], [4.376, 4.639, 24.412], [10.996, 1.14, 22.946], [6.084, 3.304, 16.227], [7.185, 8.144, 24.474], [6.858, 2.889, 22.656], [7.639, 1.643, 17.131], [10.419, 1.191, 20.773], [3.067, 6.479, 18.324], [4.225, 2.79, 20.403], [4.335, 6.392, 22.458], [10.716, 6.468, 18.602], [6.861, 6.392, 22.66], [5.743, 1.139, 22.946], [1.935, 4.643, 24.472], [5.563, 10.046, 18.719], [9.584, 9.89, 22.463], [8.331, 9.89, 24.046], [10.994, 4.64, 22.947], [9.626, 8.14, 24.42], [6.806, 4.558, 19.248], [1.935, 8.137, 24.472], [4.066, 6.351, 20.172], [1.612, 8.1, 18.36], [5.176, 1.689, 15.541], [2.969, 8.05, 20.4], [3.194, 1.181, 19.829], [7.589, 4.487, 17.37], [9.583, 6.39, 22.464], [1.61, 6.39, 22.652], [7.184, 4.64, 24.471], [5.62, 1.206, 20.788], [10.867, 4.594, 20.8], [5.747, 4.64, 22.942], [7.182, 1.14, 24.472], [4.329, 2.886, 22.459], [4.375, 1.142, 24.422], [5.56, 4.535, 20.84], [9.58, 2.894, 22.462], [10.235, 4.625, 15.73], [6.862, 9.891, 22.653], [9.193, 6.673, 16.506], [4.94, 4.76, 15.677], [2.017, 0.411, 15.398], [3.454, 6.926, 14.708], [2.051, 2.827, 16.456], [8.664, 6.982, 14.038], [2.148, 7.947, 11.995], [3.509, 0.968, 17.319], [9.066, 4.623, 13.239], [1.592, 2.521, 13.881], [4.793, 7.019, 16.717], [7.294, 8.068, 17.243], [11.238, 8.14, 16.551], [7.41, 1.123, 14.053], [5.204, 6.908, 13.092], [0.464, 1.514, 11.905], [1.847, 8.628, 14.547], [10.876, 9.702, 18.727], [10.148, 8.693, 12.489], [9.398, 10.115, 16.816], [3.73, 1.044, 13.679], [10.182, 1.687, 15.631], [2.596, 4.686, 14.798], [1.594, 4.469, 18.318]]}, "run_times": ["melt and quench of 2 cells with the learned potential PET-MAD, 64 runs (168 atoms): 3,206 to 5,577 s each on 4 vCPUs (AMD EPYC, Intel Xeon).", "r²SCAN relaxation, 128 runs (168 atoms): 98 to 1,326 s each on 16 vCPUs (AMD EPYC, Intel Xeon).", "HSE06 single point, 4 runs (168 atoms): 426 to 1,154 s each on 16 vCPUs (AMD EPYC, Intel Xeon)."]}